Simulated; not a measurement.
{"formula": "CaPa2S6", "space_group": "P-31m", "property": "orbital make-up of the electronic states", "method": {"name": "r²SCAN+rVV10, with Löwdin's projections of the states", "program": "our DFT code", "known_error": "In our tests on 61 crystals, our DFT code and VASP agreed within 0.05 eV on a centre and 1 point on a share nine times in ten, but another choice of orbitals often changes a share by 10 to 60% of itself, and typically moves a centre by 0.1 eV, or by 0.3 for an early metal's d and 0.7 for a metal's p."}, "notes": ["Our DFT code projects the states on free atoms' orbitals, made orthogonal by Löwdin's method, and our own script averages over energy, so counts and shares are approximate.", "A shell's centre is the mean energy of the middle 80% of its filled states, over all its element's atoms, and its marks are the means around their 10% and 90% points. Its count includes its share of the bonds, so a formally empty shell has one too.", "Energies are from the valence-band top, and states are counted down to −12 eV, or −17 for Pa 6d and S 3p. A shell may have gaps between its marks, so its centre is a mean and needn't be a level. Weight in a distant band can pull a mark far out, and the centre too.", "In reality the 5f states of Pa are much changed by spin–orbit coupling and by correlation, which are left out, so their figures are only a rough guide.", "The shares of the highest filled and the lowest empty state are means over any states that are degenerate with them. Those within 0.3 eV can differ, since a flatter band nearby can outweigh that state.", "The rest of the states lies in shells that aren't named, such as most elements' outer s, or in no orbital, as between the atoms. Most metals' empty p shells aren't projected on, so their neighbours' counts and shares take in part of that weight.", "The empty d shell of Ca is projected on for the shares, and not for the counts.", "The d shells of Ca and Pa are wide enough to take in part of the neighbours' states, so their weight in the filled states can be too high.", "The remaining notes are on the crystal's structure and ground state.", "Few compounds of Pa have been made, so a missing competing phase is likelier than usual.", "The gap in r²SCAN+rVV10 is typically 20 to 30% too narrow, by our tests.", "With spin–orbit coupling a gap in r²SCAN+rVV10 is usually too narrow, so it needn't be nearer the real one than the gap without."], "values": {"filled_shells": {"Pa 6d": {"electrons_per_atom": 2.7, "centre_eV": null, "lower_mark_eV": null, "upper_mark_eV": -1.1}, "Pa 5f": {"electrons_per_atom": 1.6, "centre_eV": -1.02, "lower_mark_eV": -3.3, "upper_mark_eV": -0.3}, "S 3p": {"electrons_per_atom": 4.5, "centre_eV": -1.54, "lower_mark_eV": -2.9, "upper_mark_eV": -0.4}}, "shares_within_0.3_eV_of_the_valence_band_top_percent": {"S 3p": 81, "Pa 5f": 13, "Pa 6d": 3, "Ca 3d": 1, "the rest": 1}, "shares_within_0.3_eV_of_the_conduction_band_bottom_percent": {"Pa 5f": 92, "Pa 6d": 3, "S 3p": 2, "Ca 3d": 1, "the rest": 2}, "shares_of_the_highest_filled_state_percent": {"S 3p": 80, "Pa 5f": 19, "Pa 6d": 1, "the rest": 1}, "shares_of_the_lowest_empty_state_percent": {"Pa 5f": 99}}, "structure": {"cell": {"a": 6.893, "c": 5.887}, "sites": [["Ca", "1a", 0, 0, 0], ["Pa", "2d", "1/3", "2/3", 0.5], ["S", "6k", 0.3569, 0, 0.2583]], "relaxed_in": "r²SCAN+rVV10", "starting_structure": "a calculated one from the Alexandria database"}, "ground_state": {"method": "r²SCAN+rVV10", "program": "our DFT code", "energy_above_hull_meV_per_atom": 58, "magnetic_order": "none"}, "notes_on_the_results": {"notes": ["Part of Pa 6d lies far down, among the s bands, which pull its lower mark down to −11.4 eV, and can pull its centre too, which comes out at −3.82 eV, so neither is given as a value."]}, "run_times": {"this_property": ["Our DFT code, r²SCAN+rVV10 single point with density of states, 2 runs (9 atoms, 5×5×5 k-mesh, 10×10×10 k-mesh for the density of states): 13 to 17 s each on 16 vCPUs (Intel Xeon).", "Of these, the runs added for the analysis of the shells (methods run: r²SCAN+rVV10) used 4.5 vCPU-minutes.", "Of these, the runs added for the analysis of the band edges (methods run: r²SCAN+rVV10) used 3.5 vCPU-minutes.", "A calculation may also rest on runs that weren't added for it."]}}